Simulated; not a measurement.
{"formula": "C24H34N2O12", "space_group": "P-1", "property": "band gap", "method": {"name": "HSE06, without phonons or spin–orbit coupling, but for the values that name the coupling", "program": "dft", "known_error": ""}, "notes": ["HSE06's band edges were sought on its k-mesh, at points where the ground state's bands lie at or near their edges, and where its own levels pointed to a narrower gap. So a place that symmetry doesn't fix is usually taken from those bands, and is only rough.", "Coordinates of k are in the reciprocal axes of the conventional cell."], "values": {"band_gap_eV": 3.06, "gap_type": "indirect", "valence_top_at": "zone-boundary point k = (0, 0.5, −0.5)", "conduction_bottom_at": "zone-boundary point k = (0, 0, 0.5)", "least_direct_gap_eV": 3.11, "least_direct_gap_at": "near k = (0.2, 0.6, −0.38)", "band_gap_with_spin_orbit_eV": 3.06}, "structure": {"cell": {"a": 8.821, "b": 8.892, "c": 9.331, "alpha": 117.63, "beta": 98.14, "gamma": 91.53}, "sites": [["C", "2i", 0.0403, 0.0761, 0.0321], ["C", "2i", 0.0952, 0.1417, 0.9272], ["C", "2i", 0.1477, 0.7204, 0.3069], ["C", "2i", 0.2671, 0.1299, 0.4743], ["C", "2i", 0.2904, 0.2716, 0.4512], ["C", "2i", 0.3003, 0.8247, 0.406], ["C", "2i", 0.3162, 0.5201, 0.8731], ["C", "2i", 0.3251, 0.9768, 0.3788], ["C", "2i", 0.3732, 0.262, 0.3309], ["C", "2i", 0.405, 0.9688, 0.2573], ["C", "2i", 0.4297, 0.1094, 0.2325], ["C", "2i", 0.4293, 0.4604, 0.9648], ["H", "2i", 0.0152, 0.5058, 0.2708], ["H", "2i", 0.0636, 0.1599, 0.1634], ["H", "2i", 0.0522, 0.798, 0.3403], ["H", "2i", 0.1195, 0.6159, 0.4629], ["H", "2i", 0.1249, 0.8252, 0.7118], ["H", "2i", 0.1415, 0.3595, 0.9258], ["H", "2i", 0.1454, 0.6705, 0.1753], ["H", "2i", 0.206, 0.4944, 0.3037], ["H", "2i", 0.2116, 0.681, 0.7295], ["H", "2i", 0.2058, 0.1392, 0.5708], ["H", "2i", 0.2484, 0.3913, 0.5284], ["H", "2i", 0.3002, 0.8673, 0.5363], ["H", "2i", 0.3948, 0.7448, 0.3723], ["H", "2i", 0.3911, 0.3504, 0.9767], ["H", "2i", 0.4512, 0.8511, 0.1818], ["H", "2i", 0.4786, 0.3918, 0.2487], ["H", "2i", 0.4947, 0.1027, 0.1398], ["O", "2i", 0.1126, 0.3096, 1.0009], ["O", "2i", 0.12, 0.0516, 0.7877], ["O", "2i", 0.1231, 0.7011, 0.6654], ["O", "2i", 0.1766, 0.4612, 0.8447], ["O", "2i", 0.3623, 0.6257, 0.8301], ["O", "2i", 0.3942, 0.4037, 0.3122], ["N", "2i", 0.1196, 0.5727, 0.3373]], "relaxed_in": "r²SCAN+rVV10", "starting_structure": "a measured one from the Crystallography Open Database"}, "ground_state": {"method": "r²SCAN+rVV10", "program": "dft", "energy_above_hull_meV_per_atom": 143, "band_gap_eV": 2.18, "magnetic_order": "none"}, "notes_on_the_results": {"notes": ["Spin–orbit coupling doesn't change the gap in r²SCAN on this structure, and so is taken not to change HSE06's."]}, "run_times": {"this_property": ["HSE06 single point with band energies (72 atoms, 18 k-points, bands at 7 k-points): 55 s on 32 vCPUs (Intel Xeon).", "r²SCAN single point, 2 runs (72 atoms): 10 s (18 k-points) and 31 s (72 k-points) on 16 vCPUs (Intel Xeon).", "r²SCAN single point with band energies, 2 runs (72 atoms, 18 k-points): 16 s (bands at 52 k-points) and 54 s (bands at 97 k-points) on 16 vCPUs.", "r²SCAN+SOC single point with band energies (72 atoms, 18 k-points, with a search for the band edges over many further k-points): 54 s on 16 vCPUs (Intel Xeon).", "Together these used 73 vCPU-minutes.", "Of these, the runs added for a study of the band edges with spin–orbit coupling (methods run: r²SCAN, r²SCAN+SOC) used 44 vCPU-minutes.", "A calculation may also rest on runs that weren't added for it."]}}